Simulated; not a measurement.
{"formula": "TlBiPa2O8", "space_group": "I-4", "property": "electric field gradients and quadrupole couplings", "method": {"name": "r²SCAN", "program": "dft", "known_error": "In our tests on 74 crystals, 83 quadrupole couplings of various elements lay typically 10% from the measured ones, and within 25% four times in five, though small ones can be far off."}, "notes": ["The gradients are for atoms at rest. Vzz is the tensor's principal value of largest size. A coupling is the size of eQVzz/h, for the isotope's tabulated quadrupole moment Q (Stone, IAEA, INDC(NDS)-0833, 2021, and for Bi arXiv:2503.19488). A site's number counts its element's sites in the structure's order. The gradients are calculated with harder PAW data than usual, which can change the gradients at elements other than Bi by about a tenth.", "Spin–orbit coupling is left out, which can move the gradients at and beside Tl, Bi and Pa. In our tests it moved some heavy elements' by next to nothing, and Bi's in Bi₂Se₃ by over half.", "The remaining notes are on the crystal's structure and ground state.", "Few compounds of Pa have been made, so a missing competing phase is likelier than usual.", "Where empty 5f levels set the gap, that in r²SCAN can be far narrower than a hybrid functional's, and we haven't tested it against measurement."], "structure": {"cell": {"a": 5.469, "c": 10.9}, "sites": [["Tl", "2a", 0, 0, 0], ["Bi", "2c", 0, 0.5, 0.25], ["Pa", "2b", 0, 0, 0.5], ["Pa", "2d", 0, 0.5, 0.75], ["O", "8g", 0.2057, 0.2278, 0.6406], ["O", "8g", 0.2307, 0.2481, 0.8913]], "relaxed_in": "r²SCAN", "starting_structure": "a calculated one from the Alexandria database"}, "values": {"sites": {"Tl": {"Vzz_1e21_V_per_m2": 6.7, "asymmetry": 0.0}, "Bi": {"Vzz_1e21_V_per_m2": 3.54, "asymmetry": 0.0, "Vzz_axis": "along c", "isotope": "209Bi", "quadrupole_coupling_size_MHz": 36.1, "highest_NQR_line_MHz": 6.01}, "Pa1": {"Vzz_1e21_V_per_m2": -18.3, "asymmetry": 0.0}, "Pa2": {"Vzz_1e21_V_per_m2": 3.99, "asymmetry": 0.0}, "O1": {"Vzz_1e21_V_per_m2": 1.3, "asymmetry": 0.67, "isotope": "17O", "quadrupole_coupling_size_MHz": 0.803, "highest_NQR_line_MHz": 0.225}, "O2": {"Vzz_1e21_V_per_m2": 4.75, "asymmetry": 0.22, "isotope": "17O", "quadrupole_coupling_size_MHz": 2.94, "highest_NQR_line_MHz": 0.874}}}, "ground_state": {"method": "r²SCAN", "program": "dft", "energy_above_hull_meV_per_atom": 25, "magnetic_order": "none"}, "notes_on_the_results": {"notes": ["By Löwdin's projections, Bi's p orbital along the axis of Vzz holds 0.48 electrons, and the two across it 0.48 each on average. These counts move charge from anions to cations, so they compare only between sites with like neighbours, and to about 0.03 electron. In our tests an imbalance of under 0.2 electron followed the gradient poorly."]}, "run_times": {"this_property": ["r²SCAN single point with electric field gradients (12 atoms, 245 k-points, 800 eV cutoff): 1.9 min on 4 vCPUs (Intel Xeon).", "r²SCAN single point (12 atoms, 245 k-points): 39 s on 4 vCPUs (Intel Xeon).", "Together these used 10 vCPU-minutes."]}}